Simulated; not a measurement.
{"formula": "Sb8Se3S9", "space_group": "P-1", "property": "surface energy and band edges", "of": {"face": "(0 0 1)", "terminations": ["Se, with S at 0.11 Å, 2 Sb at 0.78 Å, 2 S at 1.07 Å and 2 S at 1.93 Å beneath it as cut", "Se, with S at 0.14 Å, 2 Sb at 0.79 Å, 2 S at 1.08 Å and Se at 1.86 Å beneath it as cut"]}, "method": {"name": "r²SCAN+rVV10 on a slab, with HSE06 for the band edges that are marked so", "program": "dft", "known_error": "In our tests on ten faces, ionisation energies were on average 0.4 eV off in HSE06 and 0.8 in r²SCAN, and up to 1.1 and 1.7 too low (MgO), and seven faces' affinities 0.3 and 0.4 eV off on average, and up to 0.9 and 1.2; the surface energy is untested."}, "notes": ["Layers, chains or molecules can stay where the learned potential left them, with forces under the limit, so the outer atoms' moves are unsure.", "The cut breaks no bond between nearest neighbours.", "The slab's two sides differ, so its energy and stress are their means, and any pair of numbers is in the order of the terminations.", "The slab is bare and stoichiometric. A learned potential (PET-OMat) chose its cut and starting positions, from which r²SCAN+rVV10 relaxed it, with its middle held. A reconstruction may have been missed.", "The values leave out spin–orbit coupling.", "The remaining notes are on the crystal's structure and ground state.", "The gap in r²SCAN+rVV10 is typically 20 to 30% too narrow, by our tests."], "values": {"mean_surface_energy_J_per_m2": 0.23, "ionisation_energy_eV": [5.5, 5.5], "electron_affinity_eV": [4.19, 4.19], "ionisation_energy_hse06_eV": [5.7, 5.7], "electron_affinity_hse06_eV": [4.02, 4.02], "mean_tensile_surface_stress_averaged_over_directions_N_per_m": 0.2, "outer_atoms_move_out_from_slab_middle_A": [{"Se": 0.03}, {"Se": 0.04}]}, "structure": {"cell": {"a": 7.746, "b": 11.295, "c": 12.222, "alpha": 90.31, "beta": 108.35, "gamma": 90}, "sites": [["Sb", "2i", 0.0511, 0.4671, 0.3536], ["Sb", "2i", 0.113, 0.3342, 0.9701], ["Sb", "2i", 0.1396, 0.8228, 0.5312], ["Sb", "2i", 0.2049, 0.96, 0.1508], ["Sb", "2i", 0.3083, 0.0334, 0.8532], ["Sb", "2i", 0.3606, 0.168, 0.473], ["Sb", "2i", 0.3928, 0.6721, 0.0293], ["Sb", "2i", 0.4448, 0.5336, 0.6462], ["Se", "2i", 0.0186, 0.1958, 0.7832], ["Se", "2i", 0.0961, 0.8691, 0.944], ["Se", "2i", 0.2711, 0.3048, 0.2863], ["S", "2i", 0.0633, 0.0613, 0.3783], ["S", "2i", 0.1461, 0.3757, 0.5458], ["S", "2i", 0.187, 0.5591, 0.1204], ["S", "2i", 0.2284, 0.6893, 0.7044], ["S", "2i", 0.3143, 0.4431, 0.8739], ["S", "2i", 0.3492, 0.6203, 0.4515], ["S", "2i", 0.3983, 0.1231, 0.0468], ["S", "2i", 0.4345, 0.9414, 0.6212], ["S", "2i", 0.4776, 0.8063, 0.2051]], "relaxed_in": "r²SCAN+rVV10", "starting_structure": "an ordered model of a disordered alloy, made by putting other elements into a structure from the Materials Project or the Crystallography Open Database and relaxing it with the learned potential PET-OMat", "slab": {"atoms": 80, "thickness_A": 23.2, "surface_cell": {"a": 7.75, "b": 11.29, "gamma": 90.0}}}, "ground_state": {"method": "r²SCAN+rVV10", "program": "dft", "energy_above_hull_meV_per_atom": 4, "magnetic_order": "none"}, "run_times": {"this_property": ["The learned potential PET-OMat, first guess at the structure, which DFT may not use (40 atoms): 8 s on 4 vCPUs (AMD EPYC).", "The learned potential PET-OMat, screening and relaxations of candidate slabs, 4 runs: from 2.1 min (at most 128 atoms, 1 face) to 7.7 min (at most 128 atoms, 15 faces) on 16 vCPUs (Intel Xeon), summing to 16 min.", "r²SCAN+rVV10 single point, 16 runs: from 14 s (40 atoms, 18 k-points) to 98 s (120 atoms, 6 k-points, cell with vacuum) on 16 vCPUs (AMD EPYC), summing to 12 min.", "r²SCAN+rVV10 relaxation in a fixed cell, 8 runs (cell with vacuum): from 43 s (40 atoms, 6 k-points, 6 steps) to 1.9 min (80 atoms, 6 k-points, 7 steps) on 16 vCPUs (AMD EPYC), summing to 11 min.", "r²SCAN+rVV10 single point with band energies, 6 runs: from 14 s (40 atoms, 12 k-points, bands at 1 k-point) to 4.1 min (120 atoms, 6 k-points, bands at 17 k-points, cell with vacuum) on 16 vCPUs (AMD EPYC), summing to 14 min.", "HSE06 single point with band energies (40 atoms, 6 k-points, bands at 5 k-points): 65 s on 32 vCPUs (AMD EPYC).", "HSE06 single point (40 atoms, 4 k-points, cell with vacuum): 17 min on 16 vCPUs (AMD EPYC).", "HSE06 single point, 3 runs (80 atoms, 2 k-points, cell with vacuum): 21 to 44 min each on 32 vCPUs, summing to 87 min.", "Together these used 66 vCPU-hours.", "These runs were for 4 cuts of its faces together."]}}